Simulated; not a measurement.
{"formula": "SrAu2GeSe4", "space_group": "I222", "property": "refractive index and optical absorption", "method": {"name": "r²SCAN+rVV10 by independent particles, moved to HSE06's gap, without excitons, local fields, phonons or spin–orbit coupling", "program": "dft", "known_error": "In our tests on 54 crystals with direct gaps over 1.2 eV, it missed the refractive index measured below the gap by 3% on average, while Abbe numbers were about a quarter too high, and absorption near the edge was often only half the measured."}, "notes": ["If p, d or f levels of Au form a band edge, spin–orbit coupling mixes them, which can brighten a weak or forbidden transition, though not one that parity forbids.", "The onsets share the error of HSE06's gap. In our tests on 150 semiconductors to which it gave 1 to 4 eV, HSE06 missed the measured gap by 0.3 eV on average, and was up to about 1 eV too narrow in ionic ones.", "Coordinates of k are in the reciprocal axes of the conventional cell."], "caution": "Some of these results are doubtful; see the notes after them.", "structure": {"cell": {"a": 6.666, "b": 7.751, "c": 8.175}, "sites": [["Sr", "2a", 0, 0, 0], ["Au", "4h", 0.5, 0.3103, 0], ["Ge", "2d", 0, 0.5, 0], ["Se", "8k", 0.2009, 0.3219, 0.1726]], "relaxed_in": "r²SCAN+rVV10", "starting_structure": "a calculated one, made by putting other elements into a structure from the Materials Project or the Crystallography Open Database and relaxing it with the learned potential PET-OMat"}, "values": {"refractive_index_at_long_wavelengths": 2.77, "electronic_permittivity": 7.68, "refractive_index_at_589_nm": 3.15, "refractive_index_at_589_nm_by_polarisation": {"along a": 3.28, "along b": 2.87, "along c": 3.3}, "birefringence_at_long_wavelengths": 0.287, "birefringence_at_589_nm": 0.433, "abbe_number": null, "onset_of_direct_absorption_at_1_per_μm_eV": 2.21, "onset_above_band_gap_eV": 1.07, "onset_of_direct_absorption_at_10_per_μm_eV": 2.62, "direct_absorption_at_589_nm_per_μm": 0.68, "efficiency_of_an_ideal_solar_cell_0.5_μm_thick_by_direct_absorption_percent": 12.4}, "ground_state": {"method": "r²SCAN+rVV10", "program": "dft", "energy_above_hull_meV_per_atom": 33, "magnetic_order": "none"}, "notes_on_the_results": {"notes": ["Every transition is moved up by 0.43 eV, which makes the least direct gap 1.14 eV, as in HSE06. That is also its band gap.", "The transition across r²SCAN+rVV10's least direct gap, at the zone-boundary point k = (0, 0, 1), is weak: its Kane energy 2|p|²/m is 0.05 eV, as a mean over polarisations (0.00 along a, 0.15 along b and 0.00 along c). The first transition at that point whose mean Kane energy is 1 eV or more lies 1.60 eV higher.", "Direct absorption that is under 1 per μm, but can still matter in a thick piece, begins at the least direct gap of 1.14 eV.", "The polarisations' onsets lie close together: their spread, from where one reaches 1 per μm to where all do, is 0.04 eV.", "Up to 8 eV, the mean ε₂, smoothed, has peaks of 9.4 at 3.8 eV and 9.4 at 5.3 eV.", "Light of 589 nm lies above the direct gap, so the index there is the real part of a complex one, which we haven't tested and which can change fast with the wavelength. The mean index rises by 0.3739 from 656 to 486 nm, for an Abbe number of 5.8, which doesn't count, since the crystal absorbs at or near those wavelengths.", "Sunlight (AM1.5G) offers 42.8 mA/cm² above the band gap of 1.14 eV, of which a film 500 nm thick on a mirror, with no reflection at its front, absorbs 16.4. With only the radiative loss of a perfect absorber with that gap, a film's efficiency would be 12.4%.", "The remaining notes are on the crystal's structure and ground state.", "At its size, the gap in r²SCAN+rVV10 is typically 20 to 40% too narrow, by our tests, and can be under half the real one."]}, "run_times": {"this_property": ["HSE06 single point with band energies (8 atoms, 4×4×4 k-mesh, bands at 1 k-point): 35 s on 16 vCPUs (AMD EPYC).", "r²SCAN+rVV10 single point with independent-particle optics, 2 runs (8 atoms, 192 k-points): 34 s (1 k-point for the optics, 18 empty bands) and 13 min (44 empty bands) on 4 vCPUs (AMD EPYC).", "Together these used 63 vCPU-minutes."]}}